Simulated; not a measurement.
{"formula": "Pd2RhSn", "space_group": "I-4m2", "property": "orbital make-up of the electronic states", "method": {"name": "r²SCAN, with Löwdin's projections of the states", "program": "our DFT code", "known_error": "In our tests on 61 crystals, our DFT code and VASP agreed within 0.05 eV on a centre and 1 point on a share nine times in ten, but another choice of orbitals often changes a share by 10 to 60% of itself, and typically moves a centre by 0.1 eV, or by 0.3 for an early metal's d and 0.7 for a metal's p."}, "notes": ["Our DFT code projects the states on free atoms' orbitals, made orthogonal by Löwdin's method, and our own script averages over energy, so counts and shares are approximate.", "A shell's centre is the mean energy of the middle 80% of its filled states, over all its element's atoms, and its marks are the means around their 10% and 90% points. Its count includes its share of the bonds, so a formally empty shell has one too.", "Energies are from the Fermi level, and states are counted down to −12 eV, or −17 for Sn 5s and Sn 5p. A shell may have gaps between its marks, so its centre is a mean and needn't be a level. Weight in a distant band can pull a mark far out, and the centre too.", "Densities of states are of both spins, and are converged to about 5%, except beside narrow peaks and in dips. Those at the Fermi level are averaged over about 0.1 eV, so beside a steep edge they take in its tail.", "The rest of the states lies in shells that aren't named, such as most elements' outer s, or in no orbital, as between the atoms. Most metals' empty p shells aren't projected on, so their neighbours' counts and shares take in part of that weight.", "These states are calculated without spin–orbit coupling, which would split Sn 5p."], "structure": {"cell": {"a": 4.492, "c": 6.244}, "sites": [["Pd", "2a", 0, 0, 0], ["Pd", "2c", 0, 0.5, 0.25], ["Rh", "2b", 0, 0, 0.5], ["Sn", "2d", 0, 0.5, 0.75]], "relaxed_in": "r²SCAN", "starting_structure": "a calculated one from the Alexandria database"}, "values": {"filled_shells": {"Pd 4d": {"electrons_per_atom": 9.4, "centre_eV": -2.84, "lower_mark_eV": -4.8, "upper_mark_eV": -0.9}, "Rh 4d": {"electrons_per_atom": 8.5, "centre_eV": -2.2, "lower_mark_eV": -4.5, "upper_mark_eV": -0.6}, "Sn 5s": {"electrons_per_atom": 1.3, "centre_eV": -8.25, "lower_mark_eV": -9.4, "upper_mark_eV": -2.7}, "Sn 5p": {"electrons_per_atom": 2.5, "centre_eV": -4.13, "lower_mark_eV": -5.8, "upper_mark_eV": -1.3}}, "states_at_the_fermi_level_per_eV_per_atom": 0.39, "mean_states_per_eV_per_atom_in_ranges_from_the_fermi_level": {"−1.5 to 0 eV": 1.33, "−0.3 to 0 eV": 0.48, "0 to 0.3 eV": 0.46, "0 to 1.5 eV": 0.4}, "shares_at_the_fermi_level_percent": {"Rh 4d": 38, "Pd 4d": 34, "Sn 5p": 17, "Sn 5s": 1, "the rest": 10}, "states_at_the_fermi_level_per_eV_per_atom_of_its_element": {"Pd 4d": 0.27, "Rh 4d": 0.59, "Sn 5s": 0.023, "Sn 5p": 0.26}}, "ground_state": {"method": "r²SCAN", "program": "our DFT code", "energy_above_hull_meV_per_atom": 56, "magnetic_order": "none"}, "notes_on_the_results": {"notes": ["Within 1.5 eV of the Fermi level the density of states, per eV and atom and averaged over about 0.1 eV, is highest (2.44) at −1.35 eV. It stays above half of that from −2.53 to −1.18 eV, which reaches beyond those 1.5 eV. Within 1.5 eV of the Fermi level it is lowest (0.33) at the upper end of that range."]}, "run_times": {"this_property": ["Our DFT code, r²SCAN single point with density of states (4 atoms, 11×11×11 k-mesh, 21×21×21 k-mesh for the density of states): 2.7 min on 4 vCPUs (Intel Xeon)."]}}